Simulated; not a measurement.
{"formula": "Ba3Cu9Zn2", "space_group": "Immm", "property": "orbital make-up of the electronic states", "method": {"name": "r²SCAN, with Löwdin's projections of the states", "program": "our DFT code", "known_error": "In our tests on 61 crystals, our DFT code and VASP agreed within 0.05 eV on a centre and 1 point on a share nine times in ten, but another choice of orbitals often changes a share by 10 to 60% of itself, and typically moves a centre by 0.1 eV, or by 0.3 for an early metal's d and 0.7 for a metal's p."}, "notes": ["Our DFT code projects the states on free atoms' orbitals, made orthogonal by Löwdin's method, and our own script averages over energy, so counts and shares are approximate.", "A shell's centre is the mean energy of the middle 80% of its filled states, over all its element's atoms, and its marks are the means around their 10% and 90% points. Its count includes its share of the bonds, so a formally empty shell has one too.", "In our tests against measurement (in arXiv:1505.05245 and arXiv:2007.11150), r²SCAN put the d states of Zn and Cd 1.6 to 3.2 eV too high.", "Energies are from the Fermi level, and states are counted down to −12 eV, or −17 for Ba 5p and Zn 3d. A shell may have gaps between its marks, so its centre is a mean and needn't be a level. Weight in a distant band can pull a mark far out, and the centre too.", "Densities of states are of both spins, and are converged to about 5%, except beside narrow peaks and in dips. Those at the Fermi level are averaged over about 0.1 eV, so beside a steep edge they take in its tail.", "The empty d shell of Ba is projected on for the shares, and not for the counts.", "The d shell of Ba is wide enough to take in part of the neighbours' states, so its weight at the Fermi level can be too high.", "These states are calculated without spin–orbit coupling, which would split Ba 5p."], "caution": "Some of these results are doubtful; see the notes after them.", "values": {"filled_shells": {"Ba 5p": {"electrons_per_atom": 6.0, "centre_eV": -14.02, "lower_mark_eV": -14.7, "upper_mark_eV": -13.4}, "Cu 3d": {"electrons_per_atom": 9.8, "centre_eV": -3.04, "lower_mark_eV": -4.0, "upper_mark_eV": -2.2}, "Zn 3d": {"electrons_per_atom": 10.0, "centre_eV": -7.52, "lower_mark_eV": -7.7, "upper_mark_eV": -7.2}}, "states_at_the_fermi_level_per_eV_per_atom": 0.37, "mean_states_per_eV_per_atom_in_ranges_from_the_fermi_level": {"−1.5 to 0 eV": 0.37, "−0.3 to 0 eV": 0.4, "0 to 0.3 eV": 0.38, "0 to 1.5 eV": 0.56}, "shares_at_the_fermi_level_percent": {"Ba 5d": 35, "Cu 3d": 12, "the rest": 52}, "states_at_the_fermi_level_per_eV_per_atom_of_its_element": {"Ba 5d": 0.61, "Cu 3d": 0.071, "Zn 3d": 0.007}}, "structure": {"cell": {"a": 4.225, "b": 10.509, "c": 12.469}, "sites": [["Ba", "2a", 0, 0, 0], ["Ba", "4i", 0, 0, 0.2997], ["Cu", "2d", 0.5, 0, 0.5], ["Cu", "8l", 0, 0.2879, 0.1032], ["Cu", "8l", 0, 0.2847, 0.3033], ["Zn", "4h", 0, 0.2264, 0.5]], "relaxed_in": "r²SCAN", "starting_structure": "a calculated one from the Alexandria database"}, "ground_state": {"method": "r²SCAN", "program": "our DFT code", "energy_above_hull_meV_per_atom": 47, "magnetic_order": "none"}, "notes_on_the_results": {"notes": ["Within 1.5 eV of the Fermi level the density of states, per eV and atom and averaged over about 0.1 eV, is highest (0.75) at +1.00 eV. Within 1.5 eV of the Fermi level it is lowest (0.30) at −0.60 eV.", "The rest of the states lies in shells that aren't named, such as most elements' outer s, or in no orbital, as between the atoms. At the Fermi level it is so large that the named shells are a poor description. Most metals' empty p shells aren't projected on, so their neighbours' counts and shares take in part of that weight."]}, "run_times": {"this_property": ["Our DFT code, r²SCAN single point with density of states, 2 runs (14 atoms, 9×9×9 k-mesh, 17×17×17 k-mesh for the density of states): 95 s to 1.7 min each on 16 vCPUs (AMD EPYC).", "Of these, the runs added for the analysis of the shells (methods run: r²SCAN) used 27 vCPU-minutes.", "Of these, the runs added for the analysis of the Fermi level (methods run: r²SCAN) used 25 vCPU-minutes.", "A calculation may also rest on runs that weren't added for it."]}}